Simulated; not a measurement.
{"formula": "Al2CrS4", "space_group": "I-4", "property": "surface energy and band edges", "of": {"face": "(1 2 1)", "terminations": ["half a plane of S, with Al at 0.37 Å and S at 0.79 Å beneath it as cut", "half a plane of S, with Cr at 0.25 Å beneath it as cut"]}, "method": {"name": "r²SCAN on a slab", "program": "dft"}, "notes": ["The cut leaves half of one plane on each side, and a face that ends in a whole plane can have very different values.", "The cut breaks 4.8 Al–S (2.26 Å) and 4.0 Cr–S (2.42 Å) bonds per nm², for the two new faces together.", "The slab's two sides differ, so its energy and stress are their means, and any pair of numbers is in the order of the terminations.", "The slab is bare and stoichiometric. A learned potential (PET-OMat) chose its cut and starting positions, from which r²SCAN relaxed it, with its middle held.", "The remaining notes are on the crystal's structure and ground state.", "r²SCAN can choose the wrong magnetic order, or give one to a crystal that really has none."], "caution": "The crystal's structure or ground state is in some doubt; see the notes after the results.", "structure": {"cell": {"a": 5.701, "c": 9.43}, "sites": [["Al", "2a", 0, 0, 0], ["Al", "2c", 0, 0.5, 0.25], ["Cr", "2b", 0, 0, 0.5], ["S", "8g", 0.2265, 0.2494, 0.1253]], "relaxed_in": "r²SCAN", "starting_structure": "a calculated one from the Alexandria database", "slab": {"atoms": 140, "thickness_A": 24.6, "surface_cell": {"a": 10.17, "b": 12.41, "gamma": 99.4}}}, "values": {"mean_surface_energy_J_per_m2": null, "ionisation_energy_eV": null, "electron_affinity_eV": null}, "ground_state": {"method": "r²SCAN", "program": "dft", "energy_above_hull_meV_per_atom": 64, "magnetic_order": "antiferromagnetic"}, "notes_on_the_results": {"notes": ["The slab, or the cell that it's set against, may not have kept the crystal's state of spins and orbitals, since the slab has under a quarter of that cell's gap. More than 3.5 Å below the face, neighbouring atoms move 0.9 Å against each other as the slab relaxes, so it may no longer be a piece of this crystal. So its figures are unreliable, and none is given as a value.", "The remaining notes are on the crystal's structure and ground state.", "Another structure of this formula, one from the Materials Project in space group Imma, lies 31 meV per atom below the crystal.", "Without a U, the gap in r²SCAN of a compound with moments on an open d shell can be several times too narrow."], "on_the_method": {"known_error": "None applies, since it gives no value."}}, "run_times": {"this_property": ["The learned potential PET-OMat, first guess at the structure, which DFT may not use (14 atoms): 8 s on 4 vCPUs (Intel Xeon).", "The learned potential PET-OMat, screening and relaxations of candidate slabs, 4 runs (at most 96 atoms): from 84 s (1 face) to 6.5 min (13 faces) on 16 vCPUs, summing to 11 min.", "r²SCAN single point, 25 runs (spin-polarised): from 21 s (14 atoms, 100 k-points) to 21 min (70 atoms, 54 k-points, cell with vacuum) on 16 vCPUs, summing to 1.8 h.", "r²SCAN single point, 2 runs (140 atoms, 30 k-points, spin-polarised, cell with vacuum): 8.0 to 8.9 min each on 32 vCPUs (AMD EPYC).", "r²SCAN relaxation in a fixed cell, 7 runs (spin-polarised, cell with vacuum): from 92 s (84 atoms, 4 k-points, 7 steps) to 22 min (84 atoms, 6 k-points, 14 steps) on 16 vCPUs, summing to 67 min.", "r²SCAN relaxation in a fixed cell (140 atoms, 12 k-points, spin-polarised, cell with vacuum, 18 steps): 14 min on 32 vCPUs (AMD EPYC).", "r²SCAN single point with band energies, 3 runs (spin-polarised): from 14 s (14 atoms, 75 k-points, bands at 1 k-point) to 11 min (70 atoms, 45 k-points, bands at 17 k-points, cell with vacuum) on 16 vCPUs (Intel Xeon), summing to 20 min.", "r²SCAN single point with band energies (14 atoms, 24 k-points, bands at 1 k-point, spin-polarised): 9 s on 4 vCPUs (AMD EPYC).", "r²SCAN single point with band energies (140 atoms, 30 k-points, bands at 14 k-points, spin-polarised, cell with vacuum): 8.6 min on 32 vCPUs (AMD EPYC).", "HSE06 single point with band energies (14 atoms, 24 k-points, bands at 5 k-points, spin-polarised): 50 s on 16 vCPUs (Intel Xeon).", "HSE06 single point (84 atoms, 4 k-points, spin-polarised, cell with vacuum): 5.9 min on 16 vCPUs (AMD EPYC).", "Together these used 78 vCPU-hours.", "These runs were for 6 cuts of its faces together."]}}